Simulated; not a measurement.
{"formula": "CsMo(AsO4)2", "space_group": "P-1", "property": "relaxed structure and formation energy", "method": {"name": "r²SCAN+U (U = 2.7 eV on Mo)", "program": "dft", "known_error": "On oxides and halides with a U in our tests, it missed measured formation enthalpies by 0.03 eV per atom and volumes by 1% on average. Its competing phases and elements may have used any of our builds. Put on one zero, their energies agreed within 0.13 meV per atom in nine of ten, but about one magnetic run in fifty ended in another state."}, "notes": ["A learned potential took the relaxation's first steps, and DFT finished it. No distortion of lower symmetry was looked for, except any that an order of spins or orbitals brings, so the crystal may be unstable against one.", "The hull is built from a list of measured and predicted phases of these elements, in the same method. Most of those were relaxed by a learned potential and then loosely by DFT, which in a few left the potential's cell as it was.", "The energies of the metals with a U, and of O₂, F₂ and Cl₂, each have a shift that is fitted to measured formation enthalpies.", "A label such as O1 counts that element's sites, in the structure's order.", "The formation energy is relative to bcc Cs, Mo's fitted energy, black As (not its usual form) and O₂'s fitted energy.", "Our list of phases has no other structure of this formula, so none was compared.", "The gap in r²SCAN+U may be too narrow, but a U on Mo or W can also open a gap in a crystal that is really a metal.", "r²SCAN+U can choose the wrong magnetic order, or give one to a crystal that really has none.", "A U can give moments to a compound with one d electron that really has none, as it does the metal SrVO₃, and VO₂, whose ions really pair.", "With a U, an order of the d orbitals can distort a crystal far more than it really does."], "caution": "Some of these results are doubtful; see the notes after them.", "structure": {"cell": {"a": 5.044, "b": 5.055, "c": 9.377, "alpha": 90.13, "beta": 91.06, "gamma": 119.31}, "sites": [["Cs", "1a", 0, 0, 0], ["Mo", "1b", 0, 0, 0.5], ["As", "2i", 0.3497, 0.6644, 0.6915], ["O", "2i", 0.0755, 0.7281, 0.6112], ["O", "2i", 0.3089, 0.0443, 0.3602], ["O", "2i", 0.3128, 0.3411, 0.6164], ["O", "2i", 0.3216, 0.6544, 0.8645]], "relaxed_in": "r²SCAN+U (U = 2.7 eV on Mo)", "before_relaxation": {"source": "a calculated one from the Alexandria database", "space_group": "P-3", "cell": {"a": 5.165, "c": 9.55}, "sites": [["Cs", "1a", 0, 0, 0], ["Mo", "1b", 0, 0, 0.5], ["As", "2d", "1/3", "2/3", 0.3102], ["O", "2d", "1/3", "2/3", 0.1361], ["O", "6g", 0.0447, 0.3316, 0.3777]]}}, "values": {"formation_energy_eV_per_atom": -1.699, "energy_above_hull_meV_per_atom": 39, "band_gap_eV": 1.36, "gap_is_direct": false, "least_direct_gap_eV": 1.44, "density_g_per_cm3": 4.04, "volume_Å3_per_atom": 17.37, "magnetic_order": "ferromagnetic", "kind_of_order_is_decided_in_this_method": false, "net_moment_μB_per_formula_unit": 1.0, "dimensions_of_bonding": 3, "is_polar": false, "nearest_neighbours_Å": {"As–O": 1.63, "Mo–O": 1.9, "Cs–O": 3.17}, "neighbours": {"Cs": "8 O (6 at 3.17 to 3.22 and 2 at 3.65 Å) [4 more O at 3.98 to 4.00 Å]", "Mo": "6 O (2 at 1.90 and 4 at 1.98 Å) [MoO₆ octahedron]", "As": "4 O at 1.63 to 1.73 Å [AsO₄ tetrahedron, angles 106 to 114°]", "O1 and O3": "1 As at 1.70 to 1.73 Å and 1 Mo at 1.90 to 1.98 Å (As–O–Mo 136 to 146°)", "O2": "1 As at 1.71 Å, 1 Mo at 1.98 Å (As–O–Mo 135°) and 1 Cs at 3.65 Å", "O4": "1 As at 1.63 Å and 3 Cs (1 at 3.17, 1 at 3.18 and 1 at 3.22 Å)"}, "shortest_distances_of_other_pairs_Å": {"Cs–As": 4.02}, "lowest_mixture_of_other_formulas": [{"formula": "CsMoO2(AsO4)", "space_group": "Fddd", "share_of_atoms": 0.6, "formation_energy_eV_per_atom": -1.865, "structure_is_by_analogy": true}, {"formula": "CsAs3O8", "space_group": "C2/c", "share_of_atoms": 0.2, "formation_energy_eV_per_atom": -1.551, "structure_is_from": "the Materials Project"}, {"formula": "MoO(AsO4)", "space_group": "P4/n", "share_of_atoms": 0.117, "formation_energy_eV_per_atom": -1.681, "structure_is_by_analogy": true}, {"formula": "As2O3", "space_group": "P2_1/c", "share_of_atoms": 0.083, "formation_energy_eV_per_atom": -1.354, "structure_is_from": "the Materials Project"}], "energy_above_that_mixture_meV_per_atom": 39}, "notes_on_the_results": {"notes": ["The crystal's relaxation began in space group P-3 with 12 atoms in the primitive cell, and didn't keep that symmetry.", "Through its 6 O, Mo shares corners with 6 As. Through its 4 O, As shares corners with 3 Mo. That count leaves out Cs.", "The magnetic order is undecided, since the lowest states are too close to rank with confidence.", "Occupations of the d shells' natural orbitals, out of 1 for each spin, with U = 2.7 eV on Mo: Mo, majority 0.96, 0.39, 0.37, 0.34, 0.31 and minority 0.37, 0.36, 0.29, 0.26, 0.19.", "The electrons with a U may settle in several states, and this is the lowest that a search found in this cell. The orbitals with a U have less symmetry than the starting structure, and the atoms were free to follow.", "The band gap is indirect, from a point near k = (0.63, −0.35, 0.29) to the zone-boundary point k = (0.5, −0.5, 0). Both edges of the gap belong to the majority spin. The least direct gap within one spin lies at a point near k = (−0.36, 0.53, 0.18). Here k is in the reciprocal axes of the conventional cell."]}, "run_times": {"relaxation_and_ground_state": ["The learned potential PET-MAD, first guess at the structure, which DFT may not use (12 atoms): 12 s on 4 vCPUs (AMD EPYC).", "r²SCAN+U single point (12 atoms, 48 k-points, spin-polarised): 32 s on 4 vCPUs (Intel Xeon).", "r²SCAN+U search for the lowest filling of the orbitals, 3 runs (12 atoms, 18 k-points, spin-polarised, light settings): 23 s to 5.1 min each on 4 vCPUs (Intel Xeon), summing to 7.6 min.", "r²SCAN+U single point, 10 runs (12 atoms): from 15 s (60 k-points, light settings) to 60 s (48 k-points, spin-polarised) on 4 vCPUs (Intel Xeon), summing to 6.4 min.", "r²SCAN+U single point, 16 runs (spin-polarised): from 8 s (12 atoms, 72 k-points, light settings) to 47 s (24 atoms, 112 k-points) on 16 vCPUs (Intel Xeon), summing to 4.8 min.", "r²SCAN+U relaxation, 2 runs (12 atoms, spin-polarised, 9 steps): 47 s (60 k-points) and 50 s (108 k-points) on 16 vCPUs (Intel Xeon).", "r²SCAN+U single point with band energies, 3 runs (12 atoms, 224 k-points, spin-polarised): from 21 s (bands at 15 k-points) to 32 s (bands at 133 k-points) on 16 vCPUs (Intel Xeon), summing to 80 s.", "Together these used 3.1 vCPU-hours."]}}